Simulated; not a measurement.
{"formula": "LaCuGe3", "space_group": "P2/m", "property": "optical response and colour of a metal", "method": {"name": "r²SCAN", "program": "dft", "known_error": "In our tests on 21 metals, its reflectance near 633 nm missed the measured one by 4 percentage points in the median, but by 19 to 28 in copper, TiN and AuAl₂, and in an earlier test by 38 in VN."}, "notes": ["The spectrum is that of independent particles, without local fields or spin–orbit coupling. The free electrons' damping isn't calculated, but taken as 0.1 eV. The transitions between bands are smeared by 0.1 eV, and their lifetimes, which would smooth peaks and dips, are left out.", "A reflectance is a flat surface's at normal incidence, and the colour is that of its mirror reflection in daylight. They and ε are means over polarisations. The film is free-standing and has that mean ε, and the sunlight is AM1.5G. The sphere is far smaller than the wavelength, and a value for a range is a mean over photon energy.", "r²SCAN puts the filled d bands of Cu too high, so any transitions from them begin too low, in a true metal by some tenths of an eV. r²SCAN misplaces the f levels of La, so the transitions from or to them are unreliable.", "The lowest plasmon is taken as the first energy at which ε₁ rises through zero with an ε₂ under 2, or under 5 if that zero is sharp. The strongest peak of energy loss can lie far higher. Over 8 eV ε₁ often grazes zero, so the plasmon can be many eV wide, and another zero could have counted. Its energy hasn't been tested against measurement."], "structure": {"cell": {"a": 4.306, "b": 4.286, "c": 11.119, "beta": 100.92}, "sites": [["La", "2m", 0.1628, 0, 0.3344], ["Cu", "2n", 0.3501, 0.5, 0.7821], ["Ge", "2m", 0.4896, 0, 0.1099], ["Ge", "2n", 0.0865, 0.5, 0.1113], ["Ge", "2n", 0.2818, 0.5, 0.5617]], "relaxed_in": "r²SCAN", "starting_structure": "a calculated one from the Alexandria database"}, "values": {"unscreened_plasma_energy_of_free_electrons_eV": 2.98, "least_unscreened_plasma_energy_over_polarisations_eV": 1.97, "polarisation_of_plasmon_and_onset": "in the direction in which the crystal conducts best", "lowest_plasmon_eV": 14.76, "interband_onset_eV": null, "reflectance_percent": {"450 nm": 55, "550 nm": 55, "633 nm": 57, "650 nm": 58}, "permittivity_at_633_nm": {"ε1": 0.18, "ε2": 21}, "interband_ε2": {"0.5 eV": 60, "0.75 eV": 50, "1 eV": 36, "1.25 eV": 34, "1.5 eV": 30, "2 eV": 21, "3 eV": 15, "5 eV": 9.0}, "colour_CIELAB": {"L*": 79, "a*": 1, "b*": 1, "C*": 1}, "sunlight_absorbed_by_an_opaque_piece_percent": 41, "daylight_through_a_10_nm_film_percent": 22, "width_of_hyperbolic_range_eV": 0.0, "absorption_of_a_small_sphere_in_water_um2_per_um3": {"400 to 700 nm": 13, "700 to 1350 nm": 4.0}, "mean_interband_ε2_from_800_to_2500_nm": 40}, "ground_state": {"method": "r²SCAN", "program": "dft", "energy_above_hull_meV_per_atom": 47, "magnetic_order": "none"}, "notes_on_the_results": {"notes": ["The free electrons' plasma energy is 2.98 eV (3.5 along b, 3.2 perpendicular to the bc plane and 2.0 along c). The plasmon is given for light polarised in the direction in which the crystal conducts best. With the transitions between bands, the lowest plasmon lies at 14.76 eV, where that polarisation's ε₁ rises through zero and ε₂, with the free electrons' part, is 0.47.", "For light polarised in the direction in which the crystal conducts best, the ε₂ of the transitions between bands is already over 1 at 0.3 eV, the lowest energy that is looked at, so no onset is given. A clear window, in which it stays under 1 just above the plasmon, is looked for only where the plasmon lies under 5 eV.", "At 633 nm, by axis, ε is −9.3 + 20i along b, −2.6 + 23i at 3° from a and 12 + 20i nearly perpendicular to the ab plane. Depending on the polarisation, the reflectance runs from 49 to 64%, a contrast of 15 points.", "The absorption of a small sphere of it in water has no strong, clear peak between 0.5 and 5 eV, but rises to 61 μm² per μm³ by 5 eV. The sphere's plasmon needs ε₁ near −3.5 and a small ε₂.", "From 0.3 eV, the lowest energy that is looked at, to 3.89 eV, ε₁ is negative for one polarisation and positive for another. But to count as hyperbolic it has to be larger in size than ε₂ in both, and no such range is 0.05 eV wide. Within that stretch it comes nearest at 0.48 eV, where ε is −53 + 108i along b and 27 + 37i at 19° from c."]}, "run_times": {"this_property": ["r²SCAN single point with independent-particle optics (10 atoms, 288 k-points, 144-point k-mesh for the optics, 155 bands, k·p interpolation between the k-points): 2.8 min on 4 vCPUs (AMD EPYC)."]}}